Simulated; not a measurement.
{"formula": "Nb2Au", "space_group": "P4/nmm", "property": "electric field gradients and quadrupole couplings", "method": {"name": "r²SCAN", "program": "dft", "known_error": "These runs use's own PAW data, which differ from the ground state's."}, "notes": ["The gradients are for atoms at rest. Vzz is the tensor's principal value of largest size. A coupling is the size of eQVzz/h, for the isotope's tabulated quadrupole moment Q (Stone, IAEA, INDC(NDS)-0833, 2021). A site's number counts its element's sites in the structure's order.", "Spin–orbit coupling is left out, which can move the gradients at and beside Au. In our tests it moved some heavy elements' by next to nothing, and Bi's in Bi₂Se₃ by over half."], "caution": "Some of these results are doubtful; see the notes after them.", "structure": {"origin_choice": 2, "cell": {"a": 3.375, "c": 9.38}, "sites": [["Nb", "2c", 0.25, 0.25, 0.0845], ["Nb", "2c", 0.25, 0.25, 0.7434], ["Au", "2c", 0.25, 0.25, 0.4159]], "relaxed_in": "r²SCAN", "starting_structure": "a calculated one, made by putting other elements into a structure from the Materials Project or the Crystallography Open Database and relaxing it with the learned potential PET-OMat"}, "values": {"sites": {"Nb1": {"Vzz_1e21_V_per_m2": 1.7, "asymmetry": 0.0, "isotope": "93Nb", "quadrupole_coupling_size_MHz": 13.1, "highest_NQR_line_MHz": 2.19}, "Nb2": {"Vzz_1e21_V_per_m2": 1.3, "asymmetry": 0.0, "isotope": "93Nb", "quadrupole_coupling_size_MHz": 10.1, "highest_NQR_line_MHz": 1.68}, "Au": {"Vzz_1e21_V_per_m2": -10.8, "asymmetry": 0.0, "Vzz_axis": "along c (towards a neighbouring Nb)", "isotope": "197Au", "quadrupole_coupling_size_MHz": 142, "highest_NQR_line_MHz": 71.1}}}, "ground_state": {"method": "r²SCAN", "program": "dft", "energy_above_hull_meV_per_atom": 31, "magnetic_order": "none"}, "notes_on_the_results": {"notes": ["By Löwdin's projections in the DFT code, Au's d orbitals hold 9.55 electrons, and dxy + dx²−y² − (dxz + dyz)/2 − dz² is +0.03, with z along the axis of Vzz. These counts move charge from anions to cations, so they compare only between sites with like neighbours, and to about 0.03 electron. A positive imbalance makes Vzz more positive, but uneven p orbitals, which aren't counted, often outweigh it.", "The gradient at Au is less sure than the known error says. Those of linear gold(I) were 11 to 38% too small, and those of square-planar gold(III) up to 1.9 mm/s off, most of all where the measured one is near zero.", "At Nb1 and Nb2, a coarser mesh of k-points may change the gradient by up to a quarter, or by 0.04 × 10²¹ V/m² where it is small.", "The remaining notes are on the crystal's structure and ground state.", "Another structure of this formula, one from Alexandria in space group Fmmm, lies 22 meV per atom below the crystal."]}, "run_times": {"this_property": ["r²SCAN single point with electric field gradients (6 atoms, 3,468 k-points): 68 s on 4 vCPUs (Intel Xeon).", "r²SCAN single point with electric field gradients on a coarser k-mesh as a check (6 atoms, 1,690 k-points): 20 s on 4 vCPUs (Intel Xeon).", "r²SCAN single point (6 atoms, 864 k-points): 12 s on 4 vCPUs (AMD EPYC).", "Together these used 6.7 vCPU-minutes."]}}